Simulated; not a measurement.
{"material": "Fm-3m Al(111) on I4/mcm Mo₅Si₃(110)", "family": "joints between two conductors", "design": {"substrate": "Mo5Si3", "film": "Al", "fit": 1}, "method": "One abrupt interface between two stoichiometric slabs in vacuum, at 0 K, with the film strained to the substrate. Indices are on the axes of each space group's standard setting. Each crystal was relaxed beforehand in r²SCAN+rVV10 in VASP. The learned potential PET-MAD ranked its faces and endings, and with D3 chose the arrangement, and but for magnetic metals and some other magnets set the film's thinning and inner displacements and each slab's far face, which DFT holds as they are. r²SCAN+rVV10 in our DFT code (PAW, 480 eV, dipole correction) relaxed up to 6 Å on each side of the interface, and the same atoms of each slab alone, for up to three pairs of endings. The values are those of the pair with the highest work of separation less the cost of its two cuts, which is the potential's less what the bare slabs gain in DFT.", "check_against_measurements": {"summary": "The works were compared with published values for 30 pairs. The 6 pairs of solid elements, whose values rest on estimated surface energies, were 0.27 J/m² off (root mean square), but the 24 of a metal on a carbide, nitride or boride, mostly measured as liquid drops and then raised by 28% (the median by which the solid metals' calculated surface energies exceed their liquids' measured surface tensions), were 1.3 J/m² too high on average, and their differences hardly beat predicting none (1.15 against 1.26 J/m²). The work functions of 41 faces, nearly all of elements, were 0.31 eV off, and 0.11 eV too low on average. Works between other compounds, and the distance, are unchecked. About a fifth of the library was added after this comparison: most of its magnets, ordered alloys and semimetals, every crystal of over 24 atoms, and those with Pr, Nd or a noble gas.", "properties": {"work of separation": {"bar": "missed, with an error in a change of 1.18 J/m², against a bar of 0.45 and 1.44 for predicting no change", "least_change_taken_as_resolved": "1.45 J/m²"}, "contact potential": {"bar": "missed, with an error in a change of 0.41 eV, against a bar of 0.30 and 0.82 for predicting no change", "least_change_taken_as_resolved": "0.45 eV"}}}, "warnings": ["Nothing tests how far the two crystals would react in time, or whether this interface could be grown. Other faces, endings or oxygen contents can give very different values."], "substrate": {"formula": "Mo5Si3", "space_group": "I4/mcm", "lattice_lengths_A": [9.634, 9.634, 4.892], "face": "(110)", "cells_in_the_ending": 1, "outer_planes_before_relaxing": "Mo₂Si, Mo₂ at 1.0 Å, Mo₂Si₂ at 2.4 Å", "on_the_relaxed_bare_face": "each element's outermost atom lies at a depth of 0.0 Å for Si and 0.2 Å for Mo", "bare_work_function_eV": 4.57}, "film": {"formula": "Al", "space_group": "Fm-3m", "lattice_lengths_A": [3.978, 3.978, 3.978], "face": "(111)", "cells_in_the_ending": 1, "outer_planes_before_relaxing": "Al, Al at 2.3 Å", "note": "The lattice lengths are the unstrained crystal's, and the bare levels the strained film's.", "bare_work_function_eV": 4.05}, "fit": "5 cells of Al(111) on 1 of Mo₅Si₃(110), with [1-21] along [001], in 33.3 Å² and 62 atoms; the film is strained by +0.4% and −3.1% in the plane and +1.3% along its normal", "values": {"work_of_separation_J_per_m2": 3.46, "shortest_distance_across_A": 2.58, "contact_potential_eV": -0.52}, "standard_errors": {}, "definitions": {"work_of_separation_J_per_m2": "The energy to part the interface into two relaxed slabs, with the film still strained.", "shortest_distance_across_A": "The shortest distance between an atom of the substrate and one of the film.", "contact_potential_eV": "The film's work function less the substrate's, on the bare faces that join."}, "search": ["the learned potential PET-MAD, with D3's dispersion, relaxed 30 placings of 3 pairs of endings, and has a work of separation of 3.73 J/m² for this one", "Mo₅Si₃ ends, before relaxing and in one cell of its face, in Mo₂Si, Mo₂ at 1.0 Å, Mo₂Si₂ at 2.4 Å"], "other_endings": ["in the same DFT with Mo₅Si₃ ending in Si, Mo₂Si at 1.0 Å, Mo₂ at 2.0 Å (the cut goes through a plane of Si₂, and leaves it partly filled, with Si), which ranks 0.75 J/m² behind: contact potential −0.84 eV and work of separation 2.81 J/m², with a bare work function of 4.89 eV for Mo₅Si₃ and Al–Si nearest across (its joined cell's furthest atom, of Al, moved 1.27 Å; less sure, for a rearranged joined cell)", "in the same DFT with Mo₅Si₃ ending in Si₂, Mo₂Si at 1.0 Å, Mo₂ at 2.0 Å, which ranks 1.45 J/m² behind: contact potential −0.84 eV and work of separation 2.00 J/m², with a bare work function of 4.89 eV for Mo₅Si₃ and Al–Si nearest across (its joined cell's furthest atom, of Al, moved 0.41 Å)"], "bonding": "shortest distance across 2.58 Å (Al–Mo, the film's atom first); contacts within 1.17 times their covalent radii and 0.7 Å of both atoms' shortest: Al–Mo 36.0 per nm² at 2.58–3.00 Å, Al–Si 6.0 per nm² at 2.66–2.67 Å", "structure": {"cell_A": [[4.892, 0.0, 0.0], [2.446, 6.812, 0.0], [0.0, 0.0, 40.32]], "symbols": "Si Si Mo Mo Si Mo Mo Mo Mo Si Si Mo Mo Si Mo Mo Si Si Mo Mo Si Mo Mo Mo Mo Si Si Mo Mo Si Mo Mo Al Al Al Al Al Al Al Al Al Al Al Al Al Al Al Al Al Al Al Al Al Al Al Al Al Al Al Al Al Al", "substrate_atoms": 32, "positions_from_the_learned_potential_A": [[3.67, 0.0, 7.1], [1.22, 0.0, 7.11], [2.44, 4.76, 8.14], [2.45, 2.07, 8.14], [4.89, 3.41, 8.12], [4.89, 1.04, 9.11], [4.89, 5.78, 9.12], [3.67, 3.41, 10.51], [6.11, 3.41, 10.51], [2.45, 5.71, 10.5], [2.44, 1.11, 10.5], [4.89, 5.81, 11.86], [4.89, 1.0, 11.86], [4.89, 3.41, 12.77], [2.45, 2.05, 12.89], [2.45, 4.76, 12.89], [1.22, 0.0, 13.9], [3.67, 0.0, 13.9], [4.89, 4.76, 14.89], [4.89, 2.05, 14.89], [2.45, 3.4, 14.99], [2.45, 1.01, 15.95], [2.45, 5.8, 15.95], [6.11, 3.4, 17.26], [3.65, 3.41, 17.27], [4.91, 5.7, 17.27], [4.91, 1.11, 17.28], [2.47, 5.81, 18.66], [2.47, 0.99, 18.65], [2.36, 3.4, 19.56], [4.82, 2.03, 19.61], [4.83, 4.78, 19.61], [6.37, 4.76, 33.22], [2.31, 3.4, 30.88], [5.59, 3.41, 28.56], [6.4, 4.77, 26.23], [2.35, 3.41, 23.96], [5.62, 3.4, 21.78], [3.92, 6.12, 33.22], [4.75, 4.77, 30.88], [3.14, 4.77, 28.56], [3.96, 6.13, 26.23], [4.79, 4.79, 23.99], [3.2, 4.72, 21.71], [1.47, 2.03, 33.22], [2.31, 0.68, 30.88], [0.7, 0.68, 28.56], [1.51, 2.05, 26.23], [2.32, 0.64, 23.77], [1.29, 0.32, 21.0], [3.92, 0.67, 33.22], [2.31, 6.13, 30.88], [5.59, 6.13, 28.56], [3.96, 0.68, 26.23], [2.33, 6.17, 23.76], [6.18, 6.49, 21.01], [3.92, 3.4, 33.22], [4.75, 2.04, 30.88], [3.14, 2.05, 28.56], [3.96, 3.41, 26.23], [4.79, 2.02, 23.99], [3.2, 2.09, 21.71]], "relaxed_positions_A": [[3.67, 0.0, 7.1], [1.22, 0.0, 7.11], [2.44, 4.76, 8.14], [2.45, 2.07, 8.14], [4.89, 3.41, 8.12], [4.89, 1.04, 9.11], [4.89, 5.78, 9.12], [3.67, 3.41, 10.51], [6.11, 3.41, 10.51], [2.45, 5.71, 10.5], [2.44, 1.11, 10.5], [4.89, 5.81, 11.86], [4.89, 1.0, 11.86], [4.89, 3.41, 12.77], [2.45, 2.05, 12.89], [2.45, 4.76, 12.89], [1.22, 0.0, 13.9], [3.67, 0.0, 13.9], [4.88, 4.77, 14.9], [4.89, 2.04, 14.9], [2.45, 3.41, 15.01], [2.45, 1.0, 15.95], [2.45, 5.81, 15.95], [6.11, 3.41, 17.26], [3.65, 3.4, 17.27], [4.9, 5.69, 17.29], [4.9, 1.12, 17.29], [2.46, 5.83, 18.65], [2.46, 0.98, 18.65], [2.37, 3.4, 19.57], [4.84, 2.04, 19.62], [4.83, 4.77, 19.63], [6.38, 4.75, 33.32], [2.32, 3.39, 30.98], [5.6, 3.4, 28.66], [6.42, 4.76, 26.33], [2.37, 3.41, 24.01], [5.68, 3.4, 21.78], [3.93, 6.11, 33.32], [4.77, 4.75, 30.98], [3.16, 4.76, 28.66], [3.97, 6.12, 26.33], [4.81, 4.78, 24.03], [3.23, 4.73, 21.73], [1.49, 2.02, 33.32], [2.32, 0.67, 30.98], [0.71, 0.67, 28.66], [1.53, 2.03, 26.33], [2.33, 0.64, 23.81], [1.28, 0.34, 21.02], [3.93, 0.66, 33.32], [2.32, 6.11, 30.98], [5.6, 6.12, 28.66], [3.97, 0.67, 26.33], [2.33, 6.17, 23.81], [6.17, 6.47, 21.02], [3.93, 3.38, 33.32], [4.77, 2.03, 30.98], [3.16, 2.03, 28.66], [3.97, 3.4, 26.33], [4.81, 2.03, 24.03], [3.23, 2.08, 21.72]], "largest_force_eV_per_A": 0.016}, "run_times": ["structure search with the learned potential PET-MAD and D3 (62 atoms): 129 s on 16 vCPUs (Intel Xeon).", "r²SCAN+rVV10 relaxation of a slab in our DFT code, 7 runs (30 to 62 atoms): 16 to 102 s each on 16 vCPUs (AMD EPYC).", "r²SCAN+rVV10 single point of a slab in our DFT code, 7 runs (30 to 62 atoms): 15 to 99 s each on 16 vCPUs (AMD EPYC, Intel Xeon)."]}